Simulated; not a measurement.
{"material": "Hf0.25Zr0.75O2 with Sr on 6.25% of the cation sites and compensating vacancies on 3.12% of the O sites, stress-free", "series": ["Fluorite oxides with 2 Sr on cation sites and 2 anion vacancies, in a cell of 32 formula units, stress-free: the host changes", "Hf0.25Zr0.75O2 with n Sr on cation sites and n anion vacancies, in a cell of 32 formula units, stress-free: the number n changes", "Hf0.25Zr0.75O2 with 2 X on cation sites and 2 anion vacancies, in a cell of 32 formula units, stress-free: the element X changes"], "method": "Plane-wave PAW DFT in our DFT code, with static nuclei, in a neutral periodic cell of 32 formula units, Zr23Hf7Sr2O62. Structures were searched with the learned potential PET-MAD, which also proposed the steps, and relaxed on r²SCAN+rVV10's forces at the k-point (¼, ¼, ¼). Values in r²SCAN, PBEsol and LDA are each relaxed again in that functional, on its own lattice, and HSE06's are single points on the r²SCAN+rVV10 structures. Energies, gaps and charges are taken on four k-points that include Γ, after a search for lower electronic states, which also tries spin in the main method, and in the others if the gap is narrow. A gap is between the last filled and the first empty level there, a defect's included. The smooth cutoff is centred at 570 eV, or 510 eV in HSE06. The cell's edges are free and its angles held, but for the monoclinic phase's own. The polar phase's long axis is a, its polar and spacer layers alternate along b, and its polar axis is c. Space groups are those of the pure oxides. Each phase was tested for a plateau by relaxing its atoms further, towards 0.001 eV/Å, and then its cell if they moved, and any fall of over 0.5 meV per formula unit was kept. The cations are in one fixed quasi-random arrangement. Coordinations are Hoppe's effective ones, with their weighted bond lengths. PET-MAD tried each compensating vacancy or guest anion on each site in turn, separately in each stress-free phase. With several such vacancies that reaches only a few of their arrangements, so a phase's lowest one may lie several to tens of meV per formula unit under the one that is given. The search for the tetragonal phase leans against forms in which Hf and Zr lose their eighth bond, and of two searches for a sevenfold phase, one that keeps it whole is preferred to one that half collapses. Two cells' levels are lined up by the mean electrostatic potential at their O atoms. There is no vibrational, surface or interface energy.", "known_errors": ["The checks against measurements give mean differences, for r²SCAN+rVV10 unless another method is named. Our marks were set beforehand. A value's is in brackets, and changes between compositions or stresses have to be within 50% of their size, with 80% going the right way.", "The polar phase's lattice constants, against measured ones of HfO2 with Ce, Y or Zr and of ZrO2: 0.6% off on 16 values (mark 1%). This met our marks.", "The HSE06 gap, against a film of Hf0.5Zr0.5O2: 6% too high on 1 value (mark 10%). This met our marks.", "The tetragonal phase's energy over the monoclinic's at 0 K, against the heats of that change in hot HfO2 and ZrO2: 28% too high on 2 values (mark 30%); the change is 98% off. This missed our marks.", "Whether the dopants with which one lab found a high remanent polarisation (Y, La, Sr, Ba, Nd, Sm and Er) favour polar over monoclinic HfO2, at 6.25%, more than those with a low one (Al, Ga, In, Mg, Co and Ni): 42 of 42 pairs go the right way. This met our marks. The order within either group wasn't tested.", "Which way HfO2's phases move with more Y, Sr, Ba, Mg or Ce, against experiment: 5 of 6 go the right way. This met our marks. The wrong one is Mg's.", "Other dopants weren't checked, nor the effects of vacancies or strain.", "VASP's r²SCAN+rVV10 differs by 6% on 23 energies (of 36 meV per formula unit on average).", "In undoped crystals, on 33 energies (of 47 meV per formula unit on average), the differences from the RPA are 6% for r²SCAN+rVV10, 33% for r²SCAN, 13% for PBEsol, 35% for LDA and 50% for HSE06.", "A doped cell's stress-free phases are searched twice, the second time harder. So a lower form may remain.", "Another quasi-random arrangement of the dopants changed 84 energies between phases by 24% on average, and 28 meV per formula unit at most."], "doubts": ["Some of these results are doubtful; see the notes after them."], "energy_over_the_polar_phase_meV_per_formula_unit": {"monoclinic (P2₁/c)": {"r²SCAN+rVV10": -14.9, "r²SCAN": -29.0, "PBEsol": -30.8, "LDA": -18.2, "HSE06": -39.8, "methods_agree_on_the_sign": "yes"}, "antipolar orthorhombic (Pbca)": {"r²SCAN+rVV10": -21.2, "r²SCAN": -17.9, "PBEsol": -17.6, "LDA": -18.9, "HSE06": -15.5, "methods_agree_on_the_sign": "yes"}, "tetragonal (P4₂/nmc)": {"r²SCAN+rVV10": -28.0, "r²SCAN": -23.9, "PBEsol": -27.3, "LDA": -39.2, "HSE06": -27.3, "methods_agree_on_the_sign": "yes"}}, "lowest_of_these": {"r²SCAN+rVV10": "tetragonal", "r²SCAN": "monoclinic", "PBEsol": "monoclinic", "LDA": "tetragonal", "HSE06": "monoclinic"}, "r²SCAN+rVV10_over_the_polar_phase_in_two_other_quasi_random_arrangements_searched_once_meV_per_formula_unit": [{"monoclinic": -12.7, "antipolar": -47.8, "tetragonal": -21.3}, {"monoclinic": -6.6, "antipolar": -15.2, "tetragonal": -8.9}], "changes": {"from": "Hf0.25Zr0.75O2, stress-free", "the monoclinic (P2₁/c) phase's energy over the polar phase's, in meV per formula unit": {"r²SCAN+rVV10": 21.5, "r²SCAN": 23.9, "PBEsol": 23.7, "LDA": 23.5, "HSE06": 24.1, "methods_agree_on_the_sign": "yes"}, "the antipolar orthorhombic (Pbca) phase's energy over the polar phase's, in meV per formula unit": {"r²SCAN+rVV10": -5.9, "r²SCAN": -6.4, "PBEsol": -5.0, "LDA": -4.4, "HSE06": -6.5, "methods_agree_on_the_sign": "yes"}, "the tetragonal (P4₂/nmc) phase's energy over the polar phase's, in meV per formula unit": {"r²SCAN+rVV10": -68.3, "r²SCAN": -67.2, "PBEsol": -65.5, "LDA": -63.8, "HSE06": -70.1, "methods_agree_on_the_sign": "yes"}, "the polar phase's gap, in eV": {"r²SCAN+rVV10": -0.53, "r²SCAN": -0.47, "PBEsol": -0.44, "LDA": -0.49, "HSE06": -0.56, "methods_agree_on_the_sign": "yes"}, "the polar phase's last filled and first empty levels, in eV": {"HSE06": [0.0, -0.56]}}, "phases": {"polar orthorhombic (Pca2₁)": {"search": "PET-MAD relaxed 299 starts, of which 196 kept this phase, and r²SCAN+rVV10 refined 12.", "r²SCAN+rVV10": {"a_b_c_A": [5.285, 5.055, 5.124], "volume_per_cation_site_A3": 34.22, "by_element": {"Sr": {"coordination": 6.2, "bond_A": 2.456, "bader_charge_e": 1.6}, "Zr": {"coordination": 6.5, "bond_A": 2.139, "bader_charge_e": 2.68}, "Hf": {"coordination": 6.6, "bond_A": 2.125, "bader_charge_e": 2.72}, "O": {"coordination": 3.3, "bond_A": 2.138, "bader_charge_e": -1.35}}, "mean_anion_shifts_from_fluorite_A": {"tetragonal_along_a": 0.346, "polar_along_c": 0.278, "antipolar_along_c": 0.275}, "rms_shift_from_the_pure_phase_A": 0.15}, "r²SCAN": {"a_b_c_A": [5.301, 5.068, 5.14]}, "PBEsol": {"a_b_c_A": [5.273, 5.048, 5.115]}, "LDA": {"a_b_c_A": [5.227, 5.011, 5.073]}, "gap_eV": {"r²SCAN+rVV10": 3.96, "r²SCAN": 4.01, "PBEsol": 3.51, "LDA": 3.48, "HSE06": 5.06}, "lowest_sites_found": [{"what": "anion vacancy", "bonded_sites": ["Hf", "Sr", "Zr"], "nearest_dopant_A": 2.0, "nearest_vacancy_A": 7.0}, {"what": "anion vacancy", "bonded_sites": ["Sr", "Zr", "Zr"], "nearest_dopant_A": 2.0, "nearest_vacancy_A": 7.0}]}, "monoclinic (P2₁/c)": {"search": "PET-MAD relaxed 171 starts, of which 169 kept this phase, and r²SCAN+rVV10 refined 14.", "r²SCAN+rVV10": {"a_b_c_A": [5.294, 5.122, 5.257], "angles_deg": [90.0, 90.0, 98.7], "volume_per_cation_site_A3": 35.23, "by_element": {"Sr": {"coordination": 5.7, "bond_A": 2.415, "bader_charge_e": 1.6}, "Zr": {"coordination": 6.5, "bond_A": 2.135, "bader_charge_e": 2.67}, "Hf": {"coordination": 6.7, "bond_A": 2.129, "bader_charge_e": 2.72}, "O": {"coordination": 3.3, "bond_A": 2.138, "bader_charge_e": -1.35}}}, "r²SCAN": {"a_b_c_A": [5.33, 5.149, 5.257], "angles_deg": [90.0, 90.0, 99.0]}, "PBEsol": {"a_b_c_A": [5.301, 5.127, 5.241], "angles_deg": [90.0, 90.0, 99.1]}, "LDA": {"a_b_c_A": [5.245, 5.081, 5.207], "angles_deg": [90.0, 90.0, 99.0]}, "gap_eV": {"r²SCAN+rVV10": 4.1, "r²SCAN": 4.14, "PBEsol": 3.63, "LDA": 3.59, "HSE06": 5.18}, "last_filled_and_first_empty_levels'_shifts_from_the_polar_phase_eV": {"HSE06": [-0.01, 0.11]}, "lowest_sites_found": [{"what": "anion vacancy", "bonded_sites": ["Sr", "Zr", "Zr"], "nearest_dopant_A": 2.1, "nearest_vacancy_A": 7.5}, {"what": "anion vacancy", "bonded_sites": ["Sr", "Zr", "Zr"], "nearest_dopant_A": 2.1, "nearest_vacancy_A": 7.5}]}, "antipolar orthorhombic (Pbca)": {"search": "PET-MAD relaxed 171 starts, of which 171 kept this phase, and r²SCAN+rVV10 refined 5.", "r²SCAN+rVV10": {"a_b_c_A": [5.278, 5.025, 5.126], "volume_per_cation_site_A3": 33.99, "by_element": {"Sr": {"coordination": 6.1, "bond_A": 2.466, "bader_charge_e": 1.6}, "Zr": {"coordination": 6.5, "bond_A": 2.14, "bader_charge_e": 2.68}, "Hf": {"coordination": 6.7, "bond_A": 2.128, "bader_charge_e": 2.72}, "O": {"coordination": 3.3, "bond_A": 2.139, "bader_charge_e": -1.35}}}, "r²SCAN": {"a_b_c_A": [5.288, 5.042, 5.142]}, "PBEsol": {"a_b_c_A": [5.268, 5.018, 5.117]}, "LDA": {"a_b_c_A": [5.229, 4.978, 5.073]}, "gap_eV": {"r²SCAN+rVV10": 4.2, "r²SCAN": 4.24, "PBEsol": 3.71, "LDA": 3.69, "HSE06": 5.32}, "last_filled_and_first_empty_levels'_shifts_from_the_polar_phase_eV": {"HSE06": [-0.11, 0.15]}, "lowest_sites_found": [{"what": "anion vacancy", "bonded_sites": ["Hf", "Sr", "Zr"], "nearest_dopant_A": 2.0, "nearest_vacancy_A": 6.6}, {"what": "anion vacancy", "bonded_sites": ["Sr", "Zr", "Zr"], "nearest_dopant_A": 2.0, "nearest_vacancy_A": 6.6}]}, "tetragonal (P4₂/nmc)": {"search": "PET-MAD relaxed 187 starts, of which 179 kept this phase, and r²SCAN+rVV10 refined 18.", "r²SCAN+rVV10": {"a_b_c_A": [5.152, 5.125, 5.133], "volume_per_cation_site_A3": 33.88, "by_element": {"Sr": {"coordination": 8.1, "bond_A": 2.529, "bader_charge_e": 1.61}, "Zr": {"coordination": 6.8, "bond_A": 2.154, "bader_charge_e": 2.69}, "Hf": {"coordination": 6.5, "bond_A": 2.127, "bader_charge_e": 2.72}, "O": {"coordination": 3.4, "bond_A": 2.153, "bader_charge_e": -1.36}}, "rms_shift_from_the_pure_phase_A": 0.41, "share_of_Hf_and_Zr_with_eight_bonds_of_those_that_vacancies_allow": 0.49}, "r²SCAN": {"a_b_c_A": [5.168, 5.137, 5.147]}, "PBEsol": {"a_b_c_A": [5.14, 5.115, 5.124]}, "LDA": {"a_b_c_A": [5.093, 5.074, 5.08]}, "gap_eV": {"r²SCAN+rVV10": 4.45, "r²SCAN": 4.45, "PBEsol": 3.93, "LDA": 3.96, "HSE06": 5.61}, "last_filled_and_first_empty_levels'_shifts_from_the_polar_phase_eV": {"HSE06": [-0.08, 0.46]}, "note": "It's nearer to the cubic phase than to the tetragonal one, and that shift is from the cubic one.", "lowest_sites_found": [{"what": "anion vacancy", "bonded_sites": ["Hf", "Zr", "Zr", "Zr"], "nearest_dopant_A": 4.3, "nearest_vacancy_A": 5.8}, {"what": "anion vacancy", "bonded_sites": ["Hf", "Hf", "Hf", "Sr"], "nearest_dopant_A": 2.2, "nearest_vacancy_A": 5.8}]}, "non-polar orthorhombic (Pbcn)": {"search": "PET-MAD relaxed 403 starts, of which 17 kept this phase, and r²SCAN+rVV10 refined 4.", "not_found": "In r²SCAN+rVV10 it relaxed to a structure nearer to the polar phase. It ended 0.15 Å rms from the pure polar phase, with 0 atoms over 0.7 Å from its sites, and 10% of the way to another variant of it. That end lies at +0.0 meV per formula unit from the polar phase."}}, "r²SCAN+rVV10_structure_of_the_polar_phase": {"cell_A": [[10.57, 0.0, 0.0], [0.0, 10.111, 0.0], [0.0, 0.0, 10.248]], "fractional_positions": {"Sr": "0.0010 0.9886 0.0016; 0.2500 0.4902 0.2469", "Zr": "0.0177 0.0112 0.4971; 0.9826 0.2454 0.2476; 0.0131 0.5173 0.0035; 0.0192 0.5075 0.4987; 0.9904 0.7399 0.2562; 0.9899 0.7331 0.7318; 0.2337 0.0163 0.2547; 0.2331 0.0061 0.7463; 0.2557 0.2335 0.9810; 0.2651 0.2393 0.5056; 0.2338 0.5088 0.7507; 0.2677 0.7451 0.9993; 0.5146 0.0137 0.0024; 0.5182 0.0086 0.5026; 0.5133 0.5133 0.4974; 0.4835 0.7458 0.2508; 0.4842 0.7433 0.7491; 0.7428 0.0115 0.2456; 0.7688 0.2430 0.5013; 0.7353 0.5108 0.2558; 0.7320 0.5097 0.7526; 0.7466 0.7381 0.0116; 0.7649 0.7457 0.5032", "Hf": "0.9804 0.2445 0.7516; 0.2691 0.7430 0.4982; 0.5004 0.2355 0.2603; 0.4846 0.2431 0.7518; 0.5089 0.5087 0.9967; 0.7355 0.0133 0.7481; 0.7640 0.2462 0.9998", "O": "0.1441 0.1603 0.1313; 0.1181 0.1535 0.3769; 0.1306 0.1448 0.6244; 0.1204 0.1558 0.8657; 0.0490 0.4130 0.1747; 0.1781 0.4062 0.4577; 0.0631 0.4161 0.6919; 0.1877 0.4187 0.9468; 0.1208 0.6698 0.1153; 0.1185 0.6494 0.3805; 0.1360 0.6463 0.6224; 0.1128 0.6469 0.8690; 0.0699 0.9185 0.2218; 0.1918 0.9203 0.4473; 0.0622 0.9119 0.6885; 0.1942 0.9054 0.9184; 0.3869 0.1394 0.1246; 0.3734 0.1107 0.3743; 0.3876 0.1093 0.6253; 0.3680 0.1024 0.8721; 0.4217 0.3504 0.4134; 0.3166 0.3380 0.6868; 0.4272 0.3434 0.9263; 0.3925 0.6239 0.1160; 0.3777 0.6198 0.3808; 0.3817 0.6053 0.6258; 0.3646 0.6093 0.8729; 0.3255 0.8596 0.1716; 0.4333 0.8500 0.4260; 0.3210 0.8412 0.6757; 0.4450 0.8451 0.9257; 0.6353 0.1450 0.1272; 0.6234 0.1421 0.3780; 0.6346 0.1484 0.6278; 0.6121 0.1452 0.8782; 0.5352 0.4083 0.1748; 0.6733 0.4047 0.4248; 0.5668 0.4110 0.6803; 0.6792 0.4145 0.9306; 0.6303 0.6367 0.1307; 0.6186 0.6479 0.3780; 0.6338 0.6443 0.6280; 0.6116 0.6443 0.8777; 0.5795 0.9058 0.1710; 0.6864 0.9094 0.4245; 0.5719 0.9097 0.6769; 0.7022 0.9144 0.9280; 0.8755 0.1230 0.1293; 0.8692 0.1056 0.3768; 0.8843 0.1086 0.6240; 0.8557 0.1234 0.8666; 0.8019 0.3461 0.1785; 0.9271 0.3458 0.4255; 0.8157 0.3460 0.6755; 0.9248 0.3559 0.9234; 0.8751 0.6087 0.1264; 0.8650 0.6093 0.3758; 0.8819 0.6026 0.6249; 0.8673 0.6464 0.8792; 0.8341 0.8527 0.1598; 0.9346 0.8376 0.4421; 0.8203 0.8444 0.6848"}}, "notes_on_the_results": {"doubts": ["The cell that is listed as tetragonal is so only on average. It has distorted with the cell's own period, and only 49% of the Hf and Zr that could have eight bonds keep them. An undistorted tetragonal phase would lie higher."]}, "run_times": ["one phase's search with PET-MAD, and its r²SCAN+rVV10 relaxations in our DFT code, 20 runs (94 atoms): 510 to 8,267 s each on 8 vCPUs (AMD EPYC, AMD EPYC 9755, Intel Xeon).", "tighter r²SCAN+rVV10 relaxations of the phases in our DFT code, 12 runs (94 atoms): 56 to 82 s each on 8 vCPUs (AMD EPYC 9755).", "r²SCAN+rVV10 single points in our DFT code, with a search for lower electronic states and Bader charges (94 atoms): 1,371 s on 8 vCPUs (AMD EPYC 9755).", "the phases, bands and saddle relaxed again in r²SCAN, in our DFT code, with steps from PET-MAD (94 atoms): 804 s on 8 vCPUs (AMD EPYC 9755).", "tighter r²SCAN relaxations of the phases in our DFT code (94 atoms): 218 s on 8 vCPUs (AMD EPYC 9755).", "r²SCAN single points in our DFT code, with a search for lower electronic states (94 atoms): 461 s on 8 vCPUs (AMD EPYC 9755).", "the phases, bands and saddle relaxed again in PBEsol, in our DFT code, with steps from PET-MAD (94 atoms): 511 s on 8 vCPUs (AMD EPYC 9755).", "tighter PBEsol relaxations of the phases in our DFT code (94 atoms): 194 s on 8 vCPUs (AMD EPYC 9755).", "PBEsol single points in our DFT code, with a search for lower electronic states (94 atoms): 144 s on 8 vCPUs (Intel Xeon 6975P-C).", "the phases, bands and saddle relaxed again in LDA, in our DFT code, with steps from PET-MAD (94 atoms): 848 s on 8 vCPUs (AMD EPYC 9755).", "tighter LDA relaxations of the phases in our DFT code (94 atoms): 147 s on 8 vCPUs (AMD EPYC 9755).", "LDA single points in our DFT code, with a search for lower electronic states (94 atoms): 105 s on 8 vCPUs (AMD EPYC 9755).", "HSE06 single points in our DFT code, with a search for lower electronic states (94 atoms): 55 s on one H100.", "r²SCAN+rVV10 single points in our DFT code, with a search for lower electronic states, 2 runs (94 atoms): 199 to 245 s each on 8 vCPUs (AMD EPYC 9755)."]}